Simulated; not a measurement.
{"property": "adsorption energy", "adsorbate": "B2H6", "adsorbate_name": "diborane", "adsorbate_formula": "H6B2", "surface": "Ru(0001), with a quarter layer of O in hcp hollows (2×2)", "series": ["Adsorption of B2H6 on metals with adsorbed O, changing the metal, with its usual cover of O", "Adsorption of B2H6 on the metals, nitrides and oxides that meet in selective deposition, changing the surface", "Adsorption of B2H6 on Ru(0001), changing how the surface is ended"], "definition": "The energy of the slab with one adsorbate, less those of the relaxed clean slab and the free adsorbate, so that a negative one means binding. It has no zero-point, thermal or spin–orbit term.", "method": "Plane-wave PAW DFT, with a dipole correction and Gaussian smearing of 0.2 eV, extrapolated to none. r²SCAN+rVV10 relaxed the slabs at a cutoff of 570 eV with a shifted 2×2 mesh, and their energies are single points with a shifted 3×3 mesh. rev-vdW-DF2, vdW-DF2 and RPBE each relaxed the lowest structure and its references again, with no search of its own (so a looser form may be lower in it) and with the slab scaled to its own lattice, at 510 eV (570 for vdW-DF2). The free adsorbate is in a box, at Γ with 0.01 eV of smearing. The DFT code's cutoffs are the middle of a smooth edge, and its single points have its search for lower electronic states. The slab's runs have no spin.", "slab": "The slab was cut from the bulk crystal, with 4 atomic layers. The lowest 2 are held at the bulk's places. Its cell has 64 Ru and 4 O, and one adsorbate on one side, which is 0.99 per nm².", "search": "The learned potential PET-MAD with D3 and another learned potential proposed poses from 240 starts and 48 further moves. DFT took a few steps in 13 trials, and went on to relax 6. The search was for the whole molecule, and didn't look for its reactions, whose products may lie much lower. Starts were put in contact, so a barrier may lie between the gas and a structure here.", "known_errors": "This sort of face wasn't checked against measurements. On others r²SCAN+rVV10 mostly bound small adsorbates too strongly, with mean errors of 23% for atoms, radicals and CO on bare metals, 31% for other molecules there and 41% on bare conducting compounds. Against the RPA on its own structures, on Cu, Ru, Mo and TiN, r²SCAN+rVV10 bound molecules more strongly by 0.42 eV on average (44%, in 38 cases), and atoms and radicals by 0.45 eV (12%, in 17). rev-vdW-DF2 did so by 21% and 13%. In 70 random cases, two searches that were at least as thorough as this one differed by over 0.05 eV in five (by up to 1.2 eV, or about 50%), and in a sixth only one of them found a minimum with the molecule whole. So a lower structure is missed in a few per cent or more. In 25 cases, 1.3 to 2 times the area moved the energy by 0.02 eV on average (1%), and 0.19 at most. On ten metallic faces two more held layers moved CO's and O's energies by 0.06 eV on average (2%), and by 0.13 at most.", "adsorption_energy_eV": {"r²SCAN+rVV10": -0.87, "rev-vdW-DF2": -0.74, "vdW-DF2": -0.47, "RPBE": -0.08}, "agreement": "The 4 functionals agree on the sign. They span 0.79 eV, or 91% of r²SCAN+rVV10's value.", "lower_product_from_another_start": {"about": "So in r²SCAN+rVV10 the whole adsorbate is at best metastable. The barrier to this wasn't calculated and may be high, and other products may lie lower.", "binding": "It is split into B2H5 (bonded to the surface's Ru) and H (bonded to the surface's Ru). Within the adsorbate 2 B–H bonds opened.", "energy_from_the_same_zero_eV": {"r²SCAN+rVV10": -2.03, "rev-vdW-DF2": -1.77, "vdW-DF2": -0.18, "RPBE": -0.72}}, "in_r²SCAN+rVV10": {"geometry": {"about": "A bond here is a distance within 0.4 Å of the sum of two covalent radii, or 0.3 Å with H.", "binding": "1 of its H is bonded to 1 Ru of the surface; 1 of its B is bonded to 1 Ru of the surface.", "bonds_to_the_surface": {"adsorbate H (which had bonds to 1 B) to surface Ru": {"ang": [1.77], "bond_index_ICOBI": [0.16]}, "adsorbate B (which had bonds to 4 H) to surface Ru": {"ang": [2.6], "bond_index_ICOBI": [0.18]}}, "height_of_its_lowest_B_over_the_outermost_O_ang": 1.4, "its_most_changed_bonds_free_and_adsorbed_ang": {"B–H": [[1.188, 1.264], [1.313, 1.328], [1.313, 1.298], [1.313, 1.325]]}, "largest_move_in_the_slab_but_for_H_ang": {"Ru": 0.06}, "shortest_distance_to_its_periodic_images_ang": 7.67}, "parts_of_the_energy_eV": {"straining_the_slab": 0.04, "straining_the_adsorbate": 0.19, "joining_the_two_in_those_shapes": -1.1}, "rVV10's_term_within_the_whole_eV": -0.31, "bader_charges_e": {"net_on_the_adsorbate's_atoms": 0.03, "at_its_closest_bonds_before_and_after": {"adsorbate H (which had bonds to 1 B)": [-0.61, -0.56], "adsorbate B (which had bonds to 4 H)": [1.89, 1.83], "surface Ru": [-0.01, 0.02]}}, "dipole_of_the_free_adsorbate_debye": 0.0, "work_function_clean_and_covered_eV": [5.29, 4.94], "d_band_centre_of_the_clean_site_from_the_fermi_level_eV": {"Ru": -1.64}, "structure": {"about": "In Å, from the slab's nearest atom, with z along the outward normal.", "cell_ang": [[10.788, 0.0, 0.0], [-5.394, 9.343, 0.0], [0.0, 0.0, 28.0]], "adsorbate": ["B -0.33 0.22 2.57", "H 0.32 -0.42 1.69", "H 0.46 -0.15 3.56", "H -1.44 -0.07 2.85", "B 0.71 1.14 3.63", "H 0.24 1.56 4.64", "H -0.10 1.50 2.64", "H 1.83 1.35 3.29"], "nearest_atoms_of_the_slab": ["Ru 0.00 0.00 0.00", "O 0.01 3.13 1.17", "O -2.70 -1.57 1.15", "O 2.70 -1.56 1.16", "Ru 1.28 -2.39 0.03", "Ru 2.70 0.09 0.03", "Ru -1.43 2.30 0.03", "Ru -1.28 -2.40 0.03", "Ru -2.71 0.09 0.03", "Ru 1.44 2.30 0.03"]}}, "as_the_other_functionals_relaxed_it": {"rev-vdW-DF2": {"lattice_longer_by_percent": 0.5, "bond_from_its_H_to_Ru_ang": 1.79}, "vdW-DF2": {"lattice_longer_by_percent": 3.6, "binding": "1 of its H is bonded to 1 Ru of the surface.", "bond_from_its_H_to_Ru_ang": 1.99}, "RPBE": {"lattice_longer_by_percent": 1.4, "binding": "1 of its H is bonded to 1 Ru of the surface.", "bond_from_its_H_to_Ru_ang": 1.92}}, "orbital_levels_from_the_vacuum_eV": {"about": "An empty level within 1.2 eV of the vacuum is left out.", "r²SCAN+rVV10": {"free_adsorbate": {"highest_filled": -8.14, "lowest_empty": -1.6}}}, "runs_below": "They are those on the slab with its adsorbate, and any that ran out of memory. The references' had like inputs, and are left out with their warnings. The first steps were stopped after six on purpose, which the DFT code can call a failure.", "run_times": ["relaxations with a learned potential, and not DFT (76 atoms): 30 s on one shared H100.", "search for poses with the learned potential PET-MAD-S 1.6.0 and D3 (76 atoms): 1,034 s on 16 vCPUs (AMD EPYC).", "r²SCAN+rVV10 first steps from several poses in the DFT code, 4 runs (76 atoms): 613 to 1,188 s each on 8 vCPUs (AMD EPYC).", "r²SCAN+rVV10 relaxation, 5 runs (76 atoms): 309 to 797 s each on 8 vCPUs (AMD EPYC).", "r²SCAN+rVV10 single point, 2 runs (76 atoms): 460 to 977 s each on 8 vCPUs (AMD EPYC).", "rev-vdW-DF2 relaxation, 2 runs (76 atoms): 176 to 402 s each on 8 vCPUs (AMD EPYC).", "rev-vdW-DF2 single point, 2 runs (76 atoms): 131 to 153 s each on 8 vCPUs (AMD EPYC).", "vdW-DF2 relaxation, 2 runs (76 atoms): 221 to 598 s each on 8 vCPUs (AMD EPYC).", "vdW-DF2 single point, 2 runs (76 atoms): 146 to 164 s each on 8 vCPUs (AMD EPYC).", "RPBE relaxation, 2 runs (76 atoms): 156 to 317 s each on 8 vCPUs (AMD EPYC).", "RPBE single point, 2 runs (76 atoms): 91 to 140 s each on 8 vCPUs (AMD EPYC)."]}